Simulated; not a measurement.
{"formula": "Al2TeS2", "space_group": "I4_1md", "property": "spin–orbit splittings at the band edges", "method": {"name": "r²SCAN with spin–orbit coupling", "program": "dft", "known_error": "In our tests on 11 semiconductors with no atom heavier than tellurium, r²SCAN's split-off energies were typically 5% under the measured ones (in Carrier and Wei, arXiv:cond-mat/0403409), while its gaps are usually too narrow, and its spin splittings have had only one test against measurement (Sakano et al., arXiv:1205.3005)."}, "notes": ["The bands, and so the gap, were made self-consistent with spin–orbit coupling, with no atom moved.", "Coordinates of k are in the reciprocal axes of the conventional cell.", "The remaining notes are on the crystal's structure and ground state.", "The gap in r²SCAN+rVV10 is typically 20 to 30% too narrow, by our tests."], "structure": {"cell": {"a": 7.061, "c": 10.098}, "sites": [["Al", "8b", 0, 0.2178, 0], ["Te", "4a", 0, 0, 0.5903], ["S", "8b", 0, 0.2592, 0.2234]], "relaxed_in": "r²SCAN+rVV10", "starting_structure": "a calculated one, made by putting other elements into a structure from the Materials Project or the Crystallography Open Database and relaxing it with the learned potential PET-OMat"}, "values": {"r²SCAN_gap_without_the_coupling_eV": 3.11, "r²SCAN_gap_with_the_coupling_eV": 3.04, "valence_top_at": "near k = (0.4, 0.33, 0.02)", "conduction_bottom_at": "near k = (0.02, 0, 0)", "valence_spin_splitting_meV": 70, "conduction_spin_splitting_meV": 12, "conduction_spin_splitting_coefficient_α_eV_Å": 0.33}, "ground_state": {"method": "r²SCAN+rVV10", "program": "dft", "energy_above_hull_meV_per_atom": 0, "magnetic_order": "none"}, "notes_on_the_results": {"notes": ["Without the coupling, neither edge is a threefold level that lies clear of the other bands, so no split-off energy is given.", "Spins at the valence edge: the band's two branches lie 70 meV apart. The edge lies 0.175 Å⁻¹ from the zone-boundary point k = (0.5, 0.5, 0), where time reversal makes them meet, and 164 meV higher than the band there. That is more than the splitting, so the edge has been moved by something else, and no linear coefficient describes it. Close to that point the band's branches part by 2αk, with α of 1.65 eV Å along [1 1 0] and next to nothing across it, which doesn't count as the edge's.", "Spins at the conduction edge: the band's two branches lie 12 meV apart. The edge lies 0.019 Å⁻¹ from Γ, where time reversal makes them meet, and 2.9 meV lower than the band there. Near Γ they part by 2αk, with a linear coefficient α of 0.33 eV Å across [0 0 1] and next to nothing along it. The spins circle round the point at right angles to k, in Rashba's pattern. Their component along any one axis makes up at most 50% of their squared length, with each direction of k weighted by its splitting squared. Rashba's pattern makes up 100% of the spins' squared length, with the same weights."]}, "run_times": {"this_property": ["r²SCAN single point, 2 runs (10 atoms): 10 s (75 k-points) and 13 s (144 k-points) on 4 vCPUs (AMD EPYC).", "r²SCAN single point with band energies, 3 runs (10 atoms, 75 k-points): from 13 s (bands at 17 k-points) to 17 s (bands at 36 k-points) on 4 vCPUs (AMD EPYC), summing to 47 s.", "r²SCAN+SOC single point with band energies (10 atoms, 75 k-points, with a search for the band edges over many further k-points): 31 s on 16 vCPUs (AMD EPYC).", "Together these used 13 vCPU-minutes."]}}